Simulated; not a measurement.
{"formula": "MoO2(TeO3)", "space_group": "P2_1/c", "property": "refractive index and optical absorption", "method": {"name": "r²SCAN+rVV10 by independent particles, moved to HSE06's gap, without excitons, local fields, phonons or spin–orbit coupling", "program": "dft", "known_error": "In our tests on 54 crystals with direct gaps over 1.2 eV, it missed the refractive index measured below the gap by 3% on average, while Abbe numbers were about a quarter too high, and absorption near the edge was often only half the measured."}, "notes": ["Local fields would lower the index and the absorption most for light polarised perpendicular to its layers. In our tests on four layered semiconductors, that index less the one within the layers was 0.2 to 0.6 too high, so a large birefringence may be half the real one, and a small one many times too small or of the wrong sign. If p, d or f levels of Te form a band edge, spin–orbit coupling mixes them, which can brighten a weak or forbidden transition, though not one that parity forbids, and can shrink the spread between polarisations.", "The onsets share the error of HSE06's gap. In our tests on 25 oxides of early transition metals to which it gave 2 to 4 eV, HSE06 missed the measured gap, mostly an edge of absorption, by 0.4 eV on average, and was usually too wide.", "The remaining notes are on the crystal's structure and ground state.", "In a wide-gap oxide of Ti, V, Nb, Ta, Mo or W, the gap in r²SCAN+rVV10 is typically 0 to 15% below the measured edge of absorption, by our tests."], "values": {"refractive_index_at_long_wavelengths": 2.27, "electronic_permittivity": 5.17, "refractive_index_at_589_nm": 2.37, "refractive_index_at_589_nm_by_polarisation": {"along b": 2.2, "at 38° from a": 2.35, "at 36° from c": 2.53}, "birefringence_at_long_wavelengths": 0.287, "birefringence_at_589_nm": 0.336, "abbe_number": 19, "onset_of_direct_absorption_at_1_per_μm_eV": 4.04, "onset_above_band_gap_eV": 0.13, "onset_of_direct_absorption_at_10_per_μm_eV": 4.26, "direct_absorption_at_589_nm_per_μm": 0, "efficiency_of_an_ideal_solar_cell_0.5_μm_thick_by_direct_absorption_percent": 0.0}, "structure": {"cell": {"a": 4.706, "b": 13.691, "c": 5.848, "beta": 92.78}, "sites": [["Mo", "4e", 0.0199, 0.1091, 0.1648], ["Te", "4e", 0.4867, 0.0978, 0.6967], ["O", "4e", 0.1421, 0.6327, 0.0816], ["O", "4e", 0.2062, 0.0362, 0.8786], ["O", "4e", 0.2406, 0.2062, 0.1406], ["O", "4e", 0.2683, 0.645, 0.5559], ["O", "4e", 0.3115, 0.0225, 0.3343]], "relaxed_in": "r²SCAN+rVV10", "starting_structure": "a calculated one from the Open Quantum Materials Database"}, "ground_state": {"method": "r²SCAN+rVV10", "program": "dft", "energy_above_hull_meV_per_atom": 16, "magnetic_order": "none"}, "notes_on_the_results": {"notes": ["Every transition is moved up by 0.93 eV, which makes the least direct gap 3.96 eV, as in HSE06. The band gap in HSE06 is 3.91 eV, and without phonons nothing is absorbed between the two.", "The transition across r²SCAN+rVV10's least direct gap, at Γ, is weak: its Kane energy 2|p|²/m is 0.10 eV, as a mean over polarisations. The first transition at that point whose mean Kane energy is 1 eV or more lies 1.22 eV higher.", "Some polarisation reaches 1 per μm at 3.97 eV, and at 4.22 eV all of them do, a spread of 0.25 eV. The first polarisation lies at 36° from a and the last along b, 90° apart.", "Up to 11 eV, the mean ε₂, smoothed by 0.1 eV, has a peak of 8.5 at 5.7 eV."]}, "run_times": {"this_property": ["HSE06 single point with band energies (28 atoms, 16 k-points, bands at 9 k-points): 37 s on 16 vCPUs (AMD EPYC).", "r²SCAN+rVV10 single point with independent-particle optics (28 atoms, 40 k-points, 20-point k-mesh for the optics, 222 bands, k·p interpolation between the k-points): 27 s on 16 vCPUs (AMD EPYC).", "r²SCAN+rVV10 single point with independent-particle optics (28 atoms, 40 k-points, 1 k-point for the optics, 64 empty bands): 23 s on 16 vCPUs (AMD EPYC).", "Together these used 23 vCPU-minutes."]}}